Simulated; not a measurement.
{"formula": "NbN", "space_group": "Fm-3m", "property": "relaxed structure and ground state", "method": {"name": "revPBE", "program": "dft", "in_general": "The crystal is relaxed with density functional theory in a plane-wave PAW code, using revPBE, a GGA functional, with spin. DFT starts from a learned potential's guess (PET-MAD or PET-OMat) where that lies near the starting structure, and from the starting structure too where the guess goes far. A few collinear magnetic orders are tried wherever a moment survives, and the relaxation keeps the starting symmetry unless such an order lowers it. All this is at 0 K, for perfectly ordered crystals, without zero-point energy, spin–orbit coupling, a Hubbard U or long-range dispersion forces."}, "structure": {"cell": {"a": 4.436}, "sites": [["Nb", "4a", 0, 0, 0], ["N", "4b", 0.5, 0.5, 0.5]], "relaxed_in": "revPBE", "starting_structure": "a measured one from the Crystallography Open Database", "before_relaxation": {"space_group": "Fm-3m", "cell": {"a": 4.382}, "sites": [["Nb", "4a", 0, 0, 0], ["N", "4b", 0.5, 0.5, 0.5]]}}, "values": {"volume_Å3_per_atom": 10.91, "density_g_per_cm3": 8.14, "formation_energy_eV_per_atom": -0.806, "band_gap_eV": 0.0, "magnetic_order": "none"}, "measured": ["Measured at an unlisted temperature: a = 4.382 Å (Yen et al., Journal of Applied Physics 38, 2268, 1967; COD 1539407). The relaxed volume is 3.7% larger."], "notes_on_the_results": {"notes": ["Relaxed NbN: space group Fm-3m, 2 atoms in the primitive cell, 10.91 Å³ per atom, 8.14 g/cm³", "Neighbours: Nb has 6 N at 2.22 Å and 12 Nb at 3.14 Å [NbN₆ octahedron]. N has 6 Nb at 2.22 Å.", "Formation energy: −0.806 eV per atom, from bcc Nb (space group Im-3m) and N₂ molecules.", "Magnetism: no moments. No lower state came from starting with parallel spins.", "Band gap (revPBE): none, so it is a metal. The density of states at the Fermi level, averaged over about 0.1 eV, is 0.46 per eV per atom."]}, "run_times": {"this_calculation": ["revPBE single point, 4 runs (2 atoms): from 1 s (432 k-points, spin-polarised) to 2 s (14×14×14 k-mesh, spin-polarised, light settings) on 4 vCPUs (AMD EPYC), summing to 6 s.", "revPBE relaxation, 2 runs (2 atoms, 4 steps): 3 s (16×16×16 k-mesh) and 12 s (21×21×21 k-mesh) on 4 vCPUs (AMD EPYC).", "revPBE single point with band energies (2 atoms, 2,000 k-points, bands at 298 k-points): 1 s on 4 vCPUs (AMD EPYC).", "Together these used 88 vCPU-seconds."]}}